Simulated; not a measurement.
{"formula": "Y3MgAl", "space_group": "Cmcm", "property": "Bader charges", "method": {"name": "r²SCAN, with Bader's analysis of the density", "program": "our DFT code", "known_error": "In our tests on over 100 crystals, our DFT code's and VASP's mean charges of an element differed by 0.01 e in the median, and by about 0.3 e at most, in perchlorates, where our DFT code's match a calculation with all the electrons."}, "notes": ["Sites are numbered by element in the order of the structure's list, and are given only where an element's atoms differ by 0.05 e or more.", "A Bader charge is not an oxidation state: in a salt it's usually smaller, and in an alloy it also counts how the atoms share the space.", "Our own script averages the atoms' charges, and gives any maximum of the density on a bond between two like atoms of a non-metal or metalloid to those atoms.", "Electrons between the atoms, as in an electride, count as an atom's unless the density has a maximum there.", "The remaining notes are on the crystal's structure and ground state.", "r²SCAN can give a metal moments that are too large, or that the real one lacks, and can choose the wrong order."], "values": {"mean_charges_e": {"Y": 0.95, "Mg": -0.07, "Al": -2.62}, "charges_of_unlike_sites_e": {"Y1": 0.83, "Y2": 1.22, "Y3": 0.8}, "mean_basin_volumes_Å3": {"Y": 23.2, "Mg": 21.1, "Al": 42.5}, "electrons_outside_the_atoms_per_formula_unit": 0.15}, "structure": {"cell": {"a": 5.183, "b": 19.954, "c": 5.215}, "sites": [["Y", "4c", 0, 0.0628, 0.25], ["Y", "4c", 0, 0.25, 0.25], ["Y", "4c", 0, 0.4372, 0.25], ["Mg", "4c", 0, 0.8429, 0.25], ["Al", "4c", 0, 0.6591, 0.25]], "relaxed_in": "r²SCAN", "starting_structure": "a calculated one from the Alexandria database"}, "ground_state": {"method": "r²SCAN", "program": "our DFT code", "energy_above_hull_meV_per_atom": 13, "magnetic_order": "antiferromagnetic"}, "notes_on_the_results": {"notes": ["The density has maxima away from the nuclei, whose 0.15 electrons per formula unit belong to no atom."]}, "run_times": {"this_property": ["Our DFT code, r²SCAN single point with Bader charges (20 atoms, 168 k-points, spin-polarised): 94 s on 16 vCPUs (AMD EPYC)."]}}